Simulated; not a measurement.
{"formula": "Mg4AgIn2", "space_group": "Cmmm", "property": "relaxed structure and formation energy", "method": {"name": "r²SCAN", "program": "dft", "known_error": "On alloys and other crystals with few anions or none in our tests, it missed measured formation enthalpies by 0.05 eV per atom and volumes by 1.5% on average. Its competing phases and elements may have used any of our builds. Put on one zero, their energies agreed within 0.13 meV per atom in nine of ten, but about one magnetic run in fifty ended in another state."}, "notes": ["A learned potential took the relaxation's first steps, and DFT finished it. No distortion of lower symmetry was looked for, except any that an order of spins or orbitals brings, so the crystal may be unstable against one.", "The hull is built from a list of measured and predicted phases of these elements, in the same method. Most of those were relaxed by a learned potential and then loosely by DFT, which in a few left the potential's cell as it was.", "In our tests the cohesive energies of 22 transition metals missed by 0.4 eV per atom on average, and a compound carries its elements' errors in proportion.", "The states at the Fermi level are averaged over about 0.1 eV.", "A label such as Mg1 counts that element's sites, in the structure's order.", "The formation energy is relative to hcp Mg, fcc Ag and tetragonal In.", "Our list of phases has no other structure of this formula, so none was compared."], "values": {"formation_energy_eV_per_atom": -0.082, "energy_above_hull_meV_per_atom": 73, "cohesive_energy_eV_per_atom": 2.16, "band_gap_eV": 0.0, "states_at_fermi_level_per_eV_per_atom": 0.31, "unenhanced_sommerfeld_coefficient_mJ_per_K2_per_mol_of_atoms": 0.74, "density_g_per_cm3": 4.57, "volume_Å3_per_atom": 22.56, "magnetic_order": "none", "dimensions_of_bonding": 3, "is_polar": false, "nearest_neighbours_Å": {"Mg–Ag": 2.9, "Mg–In": 2.95}, "neighbours": {"Mg1": "2 Ag at 2.91 Å, 4 Mg at 3.08 Å and 4 In at 3.21 Å", "Mg2": "2 Ag at 2.90 Å, 4 In (2 at 2.95 and 2 at 3.01 Å) and 4 Mg at 3.08 Å", "Ag": "8 Mg (4 at 2.90 and 4 at 2.91 Å) and 4 In at 3.35 Å [distorted cuboctahedron]", "In": "8 Mg (2 at 2.95, 2 at 3.01 and 4 at 3.21 Å), 1 In at 3.03 Å and 2 Ag at 3.35 Å"}, "lowest_mixture_of_other_formulas": [{"formula": "Mg2In", "space_group": "P-62m", "share_of_atoms": 0.429, "formation_energy_eV_per_atom": -0.13, "structure_is_from": "the Materials Project"}, {"formula": "MgIn", "space_group": "P4/mmm", "share_of_atoms": 0.286, "formation_energy_eV_per_atom": -0.136, "structure_is_from": "the Materials Project"}, {"formula": "MgAg", "space_group": "Pm-3m", "share_of_atoms": 0.286, "formation_energy_eV_per_atom": -0.212, "structure_is_by_analogy": true}], "energy_above_that_mixture_meV_per_atom": 73}, "structure": {"cell": {"a": 7.844, "b": 8.622, "c": 4.671}, "sites": [["Mg", "4e", 0.25, 0.25, 0], ["Mg", "4j", 0, 0.1986, 0.5], ["Ag", "2a", 0, 0, 0], ["In", "4h", 0.3068, 0, 0.5]], "relaxed_in": "r²SCAN", "before_relaxation": {"source": "a calculated one from the Alexandria database", "space_group": "Cmmm", "cell": {"a": 8.162, "b": 8.54, "c": 4.664}, "sites": [["Mg", "4e", 0.25, 0.25, 0], ["Mg", "4j", 0, 0.1983, 0.5], ["Ag", "2a", 0, 0, 0], ["In", "4h", 0.3059, 0, 0.5]]}}, "notes_on_the_results": {"notes": ["No moments survive from a start with parallel spins."]}, "run_times": {"relaxation_and_ground_state": ["The learned potential PET-MAD, first guess at the structure, which DFT may not use (7 atoms): 14 s on 4 vCPUs (AMD EPYC).", "r²SCAN single point, 4 runs (7 atoms): from 4 s (200 k-points, light settings) to 14 s (600 k-points) on 4 vCPUs (AMD EPYC), summing to 33 s.", "r²SCAN relaxation, 2 runs (7 atoms, 5 steps): 10 s (250 k-points) and 12 s (600 k-points) on 16 vCPUs (AMD EPYC).", "r²SCAN single point with band energies (7 atoms, 288 k-points, bands at 247 k-points): 10 s on 16 vCPUs (AMD EPYC).", "Together these used 12 vCPU-minutes."]}}